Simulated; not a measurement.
{"formula": "C2H12ClNNa2O8P2", "space_group": "P2_1/m", "property": "lattice thermal conductivity", "of": {"temperature_K": 600}, "method": {"name": "the phonons' Boltzmann equation with three-phonon, four-phonon and isotope scattering, and wave-like tunnelling between branches, on forces from r²SCAN+rVV10", "program": "The DFT code, phono3py 4.13 and FourPhonon 1.3, with our own scripts for the force constants", "known_error": "In our tests near 300 K, some in PBEsol, crystals that were too anharmonic for this method or had imaginary modes came out at 0.3 to 4 times the measured value."}, "notes": ["An element's sites are numbered in the order in which the structure lists them.", "Wavevectors q are in the reciprocal axes of the conventional cell.", "The remaining notes are on the crystal's structure and ground state.", "The gap in r²SCAN+rVV10 is typically 20 to 30% too narrow, by our tests."], "caution": "Some of these results are doubtful; see the notes after them.", "structure": {"cell": {"a": 5.454, "b": 10.269, "c": 10.202, "beta": 104.71}, "sites": [["Na", "2a", 0, 0, 0], ["Na", "2e", 0.3293, 0.25, 0.9916], ["C", "2e", 0.2373, 0.25, 0.3669], ["C", "2e", 0.2625, 0.25, 0.52], ["P", "4f", 0.3741, 0.0987, 0.317], ["O", "4f", 0.2025, 0.5102, 0.3581], ["O", "4f", 0.2434, 0.0636, 0.8537], ["O", "4f", 0.3381, 0.0953, 0.1665], ["O", "4f", 0.3546, 0.5885, 0.5992], ["N", "2e", 0.9602, 0.25, 0.296], ["H", "2e", 0.4614, 0.25, 0.5759], ["H", "2e", 0.9253, 0.25, 0.1903], ["H", "4f", 0.1308, 0.6707, 0.6736], ["H", "4f", 0.1241, 0.0577, 0.7655], ["H", "4f", 0.1722, 0.1638, 0.5494], ["H", "4f", 0.265, 0.5429, 0.4558], ["H", "4f", 0.3933, 0.0144, 0.8476], ["Cl", "2e", 0.8106, 0.25, 0.9749]], "relaxed_in": "r²SCAN+rVV10", "starting_structure": "a measured one from the Crystallography Open Database"}, "values": {"conductivity_W_per_m_K": null}, "ground_state": {"method": "r²SCAN+rVV10", "program": "dft", "energy_above_hull_meV_per_atom": 76, "magnetic_order": "none"}, "notes_on_the_results": {"notes": ["The conductivity isn't settled, since the calculation gives its phonons a mean width of 32.9% of their frequencies, counting none as over 100%, which is too wide for the method, whose limit is 8%. That width may be the method's error, since the crystal has stiff bonds, with phonons up to 3694 cm⁻¹, and where such bonds swing, as in a molecular ion, this method can overstate four-phonon scattering. Without four-phonon scattering, whose calculated rates are unsure once they are so high, the mean width would be 5.0%. The fitted force constants give no imaginary phonon.", "Much of the heat would pass by tunnelling between modes, which this method overestimates in a crystal of weakly bound layers, chains or molecules. The solution itself came to 1.79 W/(m K), as a mean over directions. That and the figures below may be far off, and count as no values. In our tests, crystals that were too anharmonic mostly came out at 0.4 to 0.9 times their measured conductivities, but CuI at 4 times. The force constants were fitted to the forces in 70 randomly displaced supercells, with Born charges found by perturbation theory with r²SCAN.", "By direction, the solution came to 2.02 W/(m K) along a, 1.43 along b and 1.78 along c, and its principal values are 1.43, 1.64 and 2.31. The lowest lies along b. The lowest isn't settled, since much of it is tunnelling between modes, which this method overestimates across weakly bound layers or chains.", "The heat capacity is 2.88 MJ/(m³ K). In displacements as large as classical thermal motion's, the cubic forces are 22% of the harmonic ones. The strongest bonds set that figure, which says little of a loosely held atom. Over all the modes, most of which carry little heat, the phonons' widths are on average 32.9% of their frequencies, and would be 5.0% without four-phonon scattering. Four-phonon collisions make 39% of the scattering of those that carry the heat.", "Half of the heat is carried by phonons below 48 cm⁻¹, and nine tenths below 126, in a spectrum that reaches 3694 and whose widest gap runs from 1648 to 2564. Half is carried by free paths of over 4.4 nm, in modes that hold 0.41% of the heat capacity. Half is carried by phonons that are faster than 2.4 km/s, and half by those that live longer than 1.7 ps. These medians follow whichever modes still carry the heat, so more scattering can raise them.", "By frequency, in steps of 50 cm⁻¹ from zero, the shares of the heat are 65, 22, 5, 2, 1 and 0%, with 5% above 300. By branch, counted from the lowest at each wavevector, the first 6 carry 29, 30, 13, 8, 2 and 2%, and the other 162 together 16%.", "These are the 8 modes with the largest shares of the heat on this mesh of 63 wavevectors, each with its number of equivalent wavevectors, its frequency, speed and lifetime, and their joint share: branch 3 at q = (1/7, 0, 0), ×2, 49 cm⁻¹, 5.0 km/s, 2.9 ps, 8.8%; branch 2 at q = (1/7, 0, 0), ×2, 25 cm⁻¹, 3.5 km/s, 5.1 ps, 7.5%; branch 1 at q = (1/7, 0, 0), ×2, 25 cm⁻¹, 2.7 km/s, 5.7 ps, 5.1%; branch 2 at q = (1/7, 0, −1/3), ×2, 40 cm⁻¹, 3.4 km/s, 2.8 ps, 5.1%; branch 1 at q = (0, 0, 1/3), ×2, 26 cm⁻¹, 2.2 km/s, 4.9 ps, 4.2%; branch 1 at q = (0, 1/3, 0), ×2, 27 cm⁻¹, 2.4 km/s, 3.6 ps, 3.6%; branch 2 at q = (0, 1/3, 0), ×2, 31 cm⁻¹, 2.6 km/s, 2.8 ps, 3.4%; branch 4 at q = (1/7, 0, −1/3), ×2, 58 cm⁻¹, 3.9 km/s, 1.4 ps, 3.3%. The modes nearest Γ also stand for the longer waves that the mesh misses, so their shares, and those of the lowest frequencies, depend on the mesh. The four-phonon rates are sampled at random, so the lifetime and share of a mode that is scattered mostly that way can be far off.", "It would be 17% higher without four-phonon scattering, the same with one isotope of each element, and the same by relaxation times, which treat every collision as resisting the flow. Tunnelling between modes gives 84% of it, or 1.5 W/(m K), which is left out of the shares of the heat above. Our own correction for the longest sound waves, which phono3py's mesh samples poorly, gives 4% of the conductivity. In grains of 100 nm, whose walls scatter every phonon, it is 1.77 W/(m K), or 99% as much. That includes 1.5 W/(m K) of tunnelling, which was calculated again with the walls' scattering added to the modes' widths. Of the heat in those grains, tunnelling aside, half is carried below 48 cm⁻¹ and nine tenths below 135, and the lowest three branches carry 71%. Tunnelling isn't calculated again for the mean values without four-phonon scattering and with one isotope of each element, but is held at 1.5 W/(m K).", "By the fitted force constants, the lowest optical mode at Γ is 46 cm⁻¹, with 47% of its kinetic energy on O (16% on O2 and 14% on O4), 17% on Na (16% on Na1), 14% on Cl and 12% on P; and the lowest mode of the waves that double the cell, at q = (0, 0, 1/2), is 33 cm⁻¹, moving the atoms mostly along a, with 37% of its kinetic energy on O (13% on O3 and 12% on O2), 21% on Na (10% on Na2 and 10% on Na1), 15% on Cl and 15% on P. Under 40 cm⁻¹ the fit can be off by tens of cm⁻¹, and can hide a weak instability. A mode can be low because its atoms are heavy, so these shares needn't show which atom is held most loosely.", "At 600 K its phonons are strongly damped. Heat then also shifts their frequencies, which is left out, and can change the value by a third or more. The widths and the four-phonon share may be too high, and the conductivity too low, since the crystal has stiff bonds, with phonons up to 3694 cm⁻¹, and where such bonds swing, as in a molecular ion, this method can overstate four-phonon scattering. Hydrogen's zero-point motion is large, and its effect on the force constants is left out. In our test, r²SCAN gave LiH 1.5 times its measured conductivity, and NaH 3 times a pressed pellet's.", "A separate calculation of its harmonic spectrum, by frozen waves, found no imaginary mode at its own wavevectors."]}, "run_times": {"this_property": ["Drawing of randomly displaced supercells: 9 s on 4 vCPUs (AMD EPYC).", "r²SCAN+rVV10 single point, 74 runs: from 7 s (168 atoms, 2 k-points) to 64 s (280 atoms, 4 k-points) on 16 vCPUs, summing to 23 min.", "r²SCAN DFPT permittivity and Born charges with their ground state (56 atoms, 20 k-points, further k-points of its own for the field's response): 22 s on 16 vCPUs (AMD EPYC).", "phono3py and FourPhonon, phonon Boltzmann transport with three-phonon scattering and randomly sampled four-phonon processes, after a fit of force constants to given forces (56 atoms, 63 three-phonon q-points): 21 min on 32 vCPUs (AMD EPYC).", "Together these used 17 vCPU-hours."]}}